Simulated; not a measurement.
{"formula": "BaRuIrO6", "space_group": "P312", "property": "band gap", "method": {"name": "HSE06, without phonons or spin–orbit coupling", "program": "The DFT code (and the DFT code for the ground state's spin–orbit coupling)", "known_error": "In our one test on a magnet of a 4d or 5d metal HSE06's gap was about 2 eV wider than the measured one, and in 44 magnetic insulators of 3d metals it missed by 0.7 eV on average."}, "notes": ["Whether the gap is direct is judged in the zone of the magnetic cell, which is twice as large as the crystal's primitive cell and folds its bands.", "HSE06 with spin–orbit coupling isn't set up here for magnets.", "Spin–orbit coupling, which is left out, may change this gap.", "The remaining notes are on the crystal's structure and ground state.", "The ground state's two gaps alone don't show whether spin–orbit coupling has inverted the bands.", "The magnetic orders were compared without spin–orbit coupling, which is strong on Ru and Ir, and can change which is lowest.", "r²SCAN can choose the wrong magnetic order, or give one to a crystal that really has none."], "caution": "Some of these results are doubtful; see the notes after them.", "structure": {"cell": {"a": 5.289, "c": 5.586}, "sites": [["Ba", "1a", 0, 0, 0], ["Ru", "1d", "1/3", "2/3", 0.5], ["Ir", "1f", "2/3", "1/3", 0.5], ["O", "6l", 0.0018, 0.3897, 0.6896]], "relaxed_in": "r²SCAN", "starting_structure": "a calculated one from the Alexandria database"}, "values": {"band_gap_eV": 1.77, "gap_type": "indirect", "least_direct_gap_eV": 1.87, "band_gap_with_spin_orbit_eV": null}, "ground_state": {"method": "r²SCAN", "program": "The DFT code, and the DFT code for spin–orbit coupling, in r²SCAN's locally collinear form", "energy_above_hull_meV_per_atom": 14, "band_gap_eV": 0.55, "band_gap_with_spin_orbit_eV": 0.11, "magnetic_order": "antiferromagnetic"}, "notes_on_the_results": {"notes": ["HSE06 can hold up moments and open a false gap in a compound of a 4d or 5d metal that is really a metal, as many ruthenates and molybdates are.", "The remaining notes are on the crystal's structure and ground state.", "The two runs' gaps are 0.11 eV with the coupling and 0.57 eV without it. The gap with the coupling is given as it stands, so its difference from the ground state's own gap includes the change of PAW data.", "With spin–orbit coupling, Ir's spin density can point many ways within each atom, and r²SCAN has no unique form for that. The run with it takes the locally collinear form, which follows the spin's direction at each point. The gap and Ir's spin can depend strongly on that choice, and on the code. The projected form, which is the DFT code's default and takes only the spin along one axis, tends to give narrower gaps, and the multicollinear form wider ones. None is known to be the most accurate."]}, "run_times": {"this_property": ["HSE06 single point with band energies (18 atoms, 32 k-points, bands at 2 k-points, spin-polarised): 53 s on 16 vCPUs (AMD EPYC)."]}}